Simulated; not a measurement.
{"formula": "TlTaPS5", "space_group": "C2/m", "property": "electric field gradients and quadrupole couplings", "method": {"name": "r²SCAN+rVV10", "program": "dft", "known_error": "In our tests on 74 crystals, 83 quadrupole couplings of various elements lay typically 10% from the measured ones, and within 25% four times in five, though small ones can be far off."}, "notes": ["The gradients are for atoms at rest. Vzz is the tensor's principal value of largest size. A coupling is the size of eQVzz/h, for the isotope's tabulated quadrupole moment Q (Stone, IAEA, INDC(NDS)-0833, 2021). A site's number counts its element's sites in the structure's order.", "Spin–orbit coupling is left out, which can move the gradients at and beside Tl and Ta. In our tests it moved some heavy elements' by next to nothing, and Bi's in Bi₂Se₃ by over half.", "We haven't compared a gradient at Tl with measurement, so the known error doesn't cover it.", "The remaining notes are on the crystal's structure and ground state.", "Without spin–orbit coupling, a narrow gap in r²SCAN+rVV10 of a compound of Sb, Te, Hg or Tl can be too wide as well as too narrow."], "structure": {"cell": {"a": 17.836, "b": 6.95, "c": 6.377, "beta": 100.74}, "sites": [["Tl", "4i", 0.2252, 0, 0.2139], ["Ta", "4g", 0, 0.2023, 0], ["P", "4i", 0.367, 0, 0.7781], ["S", "4i", 0.074, 0, 0.8246], ["S", "4i", 0.2539, 0, 0.7215], ["S", "4i", 0.4155, 0, 0.099], ["S", "8j", 0.087, 0.2616, 0.3446]], "relaxed_in": "r²SCAN+rVV10", "starting_structure": "a guess, made by putting other elements into another crystal's structure, and relaxing or resizing it with learned potentials"}, "values": {"sites": {"Tl": {"Vzz_1e21_V_per_m2": -9.77, "asymmetry": 0.07}, "Ta": {"Vzz_1e21_V_per_m2": 26.2, "asymmetry": 0.28, "isotope": "181Ta", "quadrupole_coupling_size_MHz": 2007, "highest_NQR_line_MHz": 426}, "P": {"Vzz_1e21_V_per_m2": -2.43, "asymmetry": 0.08}, "S1": {"Vzz_1e21_V_per_m2": 8.06, "asymmetry": 0.29, "Vzz_axis": "at 87° to its shortest bond (to Ta)", "isotope": "33S", "quadrupole_coupling_size_MHz": 13.5, "highest_NQR_line_MHz": 6.86}, "S2": {"Vzz_1e21_V_per_m2": 16.7, "asymmetry": 0.05, "Vzz_axis": "towards a neighbouring P", "isotope": "33S", "quadrupole_coupling_size_MHz": 28.0, "highest_NQR_line_MHz": 14.0}, "S3": {"Vzz_1e21_V_per_m2": 14.9, "asymmetry": 0.21, "Vzz_axis": "towards a neighbouring P", "isotope": "33S", "quadrupole_coupling_size_MHz": 25.0, "highest_NQR_line_MHz": 12.6}, "S4": {"Vzz_1e21_V_per_m2": 15.1, "asymmetry": 0.25, "Vzz_axis": "towards a neighbouring P", "isotope": "33S", "quadrupole_coupling_size_MHz": 25.3, "highest_NQR_line_MHz": 12.8}}}, "ground_state": {"method": "r²SCAN+rVV10", "program": "dft", "energy_above_hull_meV_per_atom": 13, "magnetic_order": "none"}, "notes_on_the_results": {"notes": ["By Löwdin's projections, S2's p orbital along the axis of Vzz holds 1.17 electrons, and the two across it 1.67 each on average; S3's p orbital along the axis of Vzz holds 1.22 electrons, and the two across it 1.65 each on average; S4's p orbital along the axis of Vzz holds 1.20 electrons, and the two across it 1.63 each on average. These counts move charge from anions to cations, so they compare only between sites with like neighbours, and to about 0.03 electron. In our tests such counts followed large changes of a gradient, but not always those of about 10%."]}, "run_times": {"this_property": ["r²SCAN+rVV10 single point with electric field gradients (16 atoms, 120 k-points): 14 s on 16 vCPUs (Intel Xeon).", "r²SCAN+rVV10 single point (16 atoms, 120 k-points): 20 s on 16 vCPUs (Intel Xeon).", "Together these used 9.1 vCPU-minutes."]}}